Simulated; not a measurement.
{"formula": "Zn2NBr", "space_group": "Pna2_1", "property": "elastic stiffness", "method": {"name": "r²SCAN, from the stresses under strains of about 1% with the atoms relaxed, at 0 K", "program": "dft", "known_error": "In our tests of r²SCAN on semiconductors and insulators without moments, the bulk modulus was typically 6% from the measured one (167 crystals), and the shear modulus 4%, mostly too high (57)."}, "notes": ["The constants are the independent ones, in Voigt's notation, with x along a and y in the plane of a and b.", "The first three moduli are a polycrystal's, as Hill's means of Reuss's and Voigt's bounds, and they give the sound speeds and the Debye temperature. The hydrostatic bulk modulus is a single crystal's, in the limit of zero pressure. The minimum conductivity is Cahill's estimate of what vibrations alone would carry in the same solid fully disordered, at high temperature, and isn't the crystal's.", "An elastically stable crystal can still have unstable vibrations.", "The remaining notes are on the crystal's structure and ground state.", "The gap in r²SCAN is typically 20 to 30% too narrow, by our tests."], "structure": {"cell": {"a": 6.207, "b": 7.639, "c": 6.087}, "sites": [["Zn", "4a", 0.0076, 0.0118, 0], ["Zn", "4a", 0.1252, 0.6789, 0.2236], ["N", "4a", 0.0726, 0.1275, 0.7384], ["Br", "4a", 0.0845, 0.6156, 0.7423]], "relaxed_in": "r²SCAN", "starting_structure": "a calculated one from the Materials Project"}, "values": {"bulk_modulus_GPa": 50.0, "shear_modulus_GPa": 24.3, "young_modulus_GPa": 62.8, "poisson_ratio": 0.29, "elastically_stable": true, "elastic_constants_GPa": {"C11": 112, "C12": 43.9, "C13": 26.6, "C22": 63.9, "C23": 27.5, "C33": 90.8, "C44": 21.2, "C55": 15.9, "C66": 36.4}, "density_g_per_cm3": 5.17, "hydrostatic_bulk_modulus_GPa": 48.6, "bulk_modulus_bounds_GPa": [48.6, 51.4], "shear_modulus_bounds_GPa": [22.7, 25.9], "universal_anisotropy_index": 0.77, "bulk_over_shear_modulus": 2.06, "young_moduli_along_x_y_z_GPa": [81.1, 43.2, 78.2], "linear_compressibilities_along_x_y_z_per_TPa": [3.17, 10.5, 6.9], "longitudinal_sound_speed_km_per_s": 3.99, "transverse_sound_speed_km_per_s": 2.17, "mean_sound_speed_km_per_s": 2.42, "debye_temperature_K": 275, "minimum_lattice_thermal_conductivity_W_per_m_K": 0.67}, "ground_state": {"method": "r²SCAN", "program": "dft", "energy_above_hull_meV_per_atom": 0, "magnetic_order": "none"}, "run_times": {"this_property": ["r²SCAN relaxation in a fixed cell for the elastic constants, 7 runs (16 atoms, 72 k-points): from 10 s (1 step) to 63 s (14 steps) on 16 vCPUs (AMD EPYC), summing to 4.3 min."]}}